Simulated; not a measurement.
{"formula": "AgCu2NbSe4", "space_group": "P-42m", "property": "dielectric response", "method": {"name": "r²SCAN perturbation theory for the field, and r²SCAN+rVV10 finite displacements for the vibrations, at 0 K", "program": "dft", "known_error": "In our tests against measurements, in r²SCAN, electronic permittivities over 5, in transition metals' compounds, were typically 16% too high (12 crystals), and static ones under 20 in those compounds were 13% off (10, mostly measured at room temperature)."}, "notes": ["In our tests on crystals that have gaps under 1.5 eV and no Pb or Bi, the electronic permittivity was up to 40% off.", "Our six compounds of Cu had electronic permittivities 15 to 38% too high.", "The indices and the reflectance, at normal incidence, hold well below the gap and above the vibrations, and the polarisability is by Clausius and Mossotti's relation. A single permittivity is a mean over directions, and the single index and the reflectance follow from the mean electronic permittivity. The principal indices are listed lowest first, and the birefringence is their spread.", "Tensors have x along a and y in the plane of a and b, and a Born tensor is that of the atom at its site's listed position, with a row for each direction of the field.", "The listed frequencies are harmonic, at Γ and transverse, with each degenerate set given once. Stability away from Γ wasn't calculated.", "The static permittivity is for a cell that keeps its shape, so it leaves out any part from a piezoelectric strain.", "The remaining notes are on the crystal's structure and ground state.", "r²SCAN+rVV10 puts Cu's and Ag's filled d levels too high, so such a compound's gap is typically 0.6 to 1.1 eV too narrow, and can close."], "structure": {"cell": {"a": 5.649, "c": 6.034}, "sites": [["Ag", "1a", 0, 0, 0], ["Cu", "2f", 0.5, 0, 0.5], ["Nb", "1c", 0, 0, 0.5], ["Se", "4n", 0.2566, 0.2566, 0.274]], "relaxed_in": "r²SCAN+rVV10", "starting_structure": "a calculated one, made by putting other elements into a structure from the Materials Project or the Crystallography Open Database and relaxing it with the learned potential PET-OMat"}, "values": {"static_permittivity": 6.92, "electronic_permittivity": 6.59, "ionic_permittivity": 0.33, "refractive_index": 2.57, "principal_refractive_indices": [2.469, 2.614, 2.614], "birefringence": 0.145, "reflectance_below_the_gap": 0.193, "electronic_polarisability_Å3_per_formula_unit": 29.9, "static_permittivity_tensor": [[7.19, 0, 0], [0, 7.19, 0], [0, 0, 6.39]], "electronic_permittivity_tensor": [[6.83, 0, 0], [0, 6.83, 0], [0, 0, 6.09]], "born_charges_e": [{"site": "Ag", "mean": 0.5, "tensor": [[0.5, 0, 0], [0, 0.5, 0], [0, 0, 0.48]]}, {"site": "Cu", "mean": 0.23, "tensor": [[0, 0, 0], [0, 0.42, 0], [0, 0, 0.27]]}, {"site": "Nb", "mean": 1.68, "tensor": [[1.81, 0, 0], [0, 1.81, 0], [0, 0, 1.42]]}, {"site": "Se", "mean": -0.66, "tensor": [[-0.68, -0.51, 0.54], [-0.51, -0.68, 0.54], [0.43, 0.43, -0.61]]}], "infrared_active_frequencies_cm-1": [54, 117, 126, 140, 141, 174, 185, 197, 300, 308], "permittivity_that_each_adds": [0.03, 0.04, 0.01, 0.0, 0.04, 0.0, 0.0, 0.01, 0.05, 0.15], "other_optical_frequencies_cm-1": [73, 174, 176, 186, 235], "highest_polar_longitudinal_frequency_cm-1": 313}, "ground_state": {"method": "r²SCAN+rVV10", "program": "dft", "energy_above_hull_meV_per_atom": 0, "magnetic_order": "none"}, "notes_on_the_results": {"notes": ["Of the 0.33 that the ions add to the mean permittivity, 0.15 comes from the vibration at 308 cm⁻¹ (kinetic energy 57% Nb and 36% Se), 0.05 from that at 300 cm⁻¹ (53% Nb and 42% Se) and 0.04 from that at 117 cm⁻¹ (60% Ag and 28% Se). The polar vibrations' mean frequency, weighted by what each adds and taken over inverse squares, is 140 cm⁻¹.", "The lowest optical vibration's kinetic energy is 51% Ag, 29% Se and 19% Cu, and the highest one's 57% Nb and 36% Se."]}, "run_times": {"this_property": ["r²SCAN+rVV10 finite-difference Γ-point phonons with their ground state (8 atoms, 5×5×5 k-mesh): 37 s on 16 vCPUs (AMD EPYC).", "r²SCAN DFPT permittivity and Born charges with their ground state (8 atoms, 5×5×5 k-mesh, further k-points of its own for the field's response): 19 s on 16 vCPUs (AMD EPYC).", "Together these used 15 vCPU-minutes."]}}